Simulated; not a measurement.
{"material": "amorphous SiO₂/largely crystalline HfO₂ with an oxide layer of 50% Li and 50% Sc", "family": "dipole layers between amorphous silica and largely crystalline hafnia", "design": {"dopant": "Sc", "codopant": "Li", "share": 50}, "added_cations_1e14_per_cm2": {"Li": 3.63, "Sc": 3.63}, "method": "Learned potentials made this structure. NEP89 quenched the two films, and PET-MAD relaxed them, and then, with every mass set to 25 u, melted the middle of the stack at 5000 K, held it at 3200 K for 4.5 ps, cooled it to 1400 K in 9 ps and then to 100 K, and relaxed it. r²SCAN at 500 eV (PAW, Γ point, dipole correction) then relaxed it for up to 12 steps, towards 0.12 eV/Å. Atoms tagged 0 stayed where the potentials put them, and those tagged 2 moved as one body. The undoped stacks' and crystalline oxides' values were calculated beforehand in the DFT code, with the same PAW files. A threshold shift is the vacuum step of a blank, which is the same stack with a layer of HfO₂, less this stack's.", "check_against_measurements": "This method missed its check: for six elements, differences between mean shifts were 0.32 V off, where 0.25 was allowed and predicting no change gives 0.44. That supports a large change's direction, and not its size. The other quantities are unchecked. No measured shift was compared for Li. Measured with Sc alone, in other stacks: −0.05 V for a whole film of its oxide, with fixed charge taken out (Adachi et al., ECS Transactions 11(4), 157, 2007).", "limits": "There is no silicon channel, gate metal or fixed charge, and the layer was put at the interface by hand. The potentials have no explicit long-range electrostatics. PET-MAD's energies favour large dipoles more than r²SCAN's do, so it probably exaggerates differences between layers. The slab's free faces can set its gap. The melt's height is fixed by an assumed volume for each oxide, which the added thickness mostly repeats.", "note": "This is one small glass. Its step scatters from glass to glass by 0.6 to 1.2 V, depending on the layer, so only the mean of many is a prediction. A state's shares are as the DFT code divides it among the atoms, and another division would give other shares.", "zero_of_the_shifts": "The blank only adds HfO₂ to HfO₂, which should shift nothing, yet its vacuum step lies 0.26 ± 0.05 V from that of the stack with no layer, for an unknown cause. So the zero of these shifts is unsure by about that much, and those from the blank were mostly more negative than the measured ones.", "threshold_shift_of_all_cells_V": {"mean": -0.654, "standard_error": 0.082, "cells": 128, "mean_from_the_stack_with_no_layer": -0.389}, "r2SCAN": {"vacuum_step_hafnia_less_silica_eV": -1.036, "slab_gap_eV": 3.774, "highest_filled_state_shares": {"O": 0.95, "Si": 0.0, "Hf": 0.05, "Li": 0.0, "Sc": 0.01}, "lowest_empty_state_shares": {"O": 0.39, "Si": 0.0, "Hf": 0.61, "Li": 0.0, "Sc": 0.0}, "threshold_shift_V": -0.329, "largest_force_left_eV_per_angstrom": 0.114, "dopants": {"Li": {"effective_coordination_number": 3.47, "oxygen_bond_angstrom": 2.019, "share_of_its_oxygens_on_Si": 0.38, "share_of_its_oxygens_on_Hf": 0.77}, "Sc": {"effective_coordination_number": 4.35, "oxygen_bond_angstrom": 2.062, "share_of_its_oxygens_on_Si": 0.33, "share_of_its_oxygens_on_Hf": 0.6}}, "Si_O_Si_bridges": 44, "oxygens_on_one_Si": 8, "O_O_bonds": 0}, "structure_from_the_learned_potentials": {"cell_angstrom": [10.5, 10.5, 28.0], "elements": "O O O O O Si Si O Si Si Si Si O O O O O O Si O O O Si O Si Si O Si Si O O O O O O Si O O O O Si O O O O Si Si Si O O O Si Si Si O O O O O O O Si O O O Si O O Si Si O O Hf O O O Hf Hf O O O O Hf O O Hf O O Hf O Hf O O O Hf O O O O O Hf Hf O O O O O O O Hf O O O O O O O Hf Hf Hf Hf O O O O O Hf O O Hf Hf O O Hf Hf O O Hf Hf O Hf Hf O O O O Li O Sc O O Li Sc Sc O Sc Li Li O O", "tags": "0001110111010010110000111011001110100011000101001010110000100111100011111221121121211121112222111222211222222112111211222111222222121121121112211111111111111111", "positions_angstrom": [[0.65, 7.372, 8.618], [7.923, 1.244, 8.847], [8.606, 9.774, 5.834], [10.356, 4.2, 12.0], [3.425, 0.216, 13.732], [7.688, 6.926, 10.07], [7.054, 9.508, 6.277], [4.42, 7.002, 12.574], [7.985, 2.834, 9.202], [5.536, 8.165, 12.142], [3.577, 5.791, 7.209], [3.905, 0.341, 12.196], [9.646, 9.429, 8.142], [1.666, 3.479, 5.282], [8.94, 7.944, 10.107], [0.365, 2.667, 7.38], [9.878, 6.627, 12.902], [3.784, 5.009, 11.053], [6.63, 6.561, 7.012], [2.725, 1.775, 6.904], [2.504, 6.864, 6.61], [7.392, 6.573, 8.457], [0.202, 3.2, 10.786], [0.442, 1.613, 11.174], [4.044, 5.396, 12.595], [6.426, 0.661, 8.584], [5.461, 0.727, 9.84], [9.14, 5.285, 12.301], [10.016, 9.482, 6.574], [9.395, 3.806, 5.51], [9.33, 3.179, 9.964], [8.254, 5.661, 10.96], [4.715, 1.832, 11.894], [0.58, 0.2, 6.391], [2.733, 3.698, 15.508], [1.262, 1.297, 7.394], [8.175, 3.65, 7.822], [7.003, 2.709, 5.583], [6.612, 3.059, 10.16], [4.009, 3.03, 9.536], [0.353, 3.848, 6.234], [1.536, 0.612, 8.822], [5.041, 6.431, 7.301], [5.132, 4.529, 13.397], [3.737, 4.37, 6.463], [2.296, 5.122, 14.903], [5.783, 1.675, 5.892], [3.136, 2.977, 5.898], [8.207, 4.543, 13.396], [4.432, 2.27, 5.165], [6.281, 8.577, 13.481], [7.929, 3.869, 6.236], [3.035, 4.325, 9.814], [1.266, 0.387, 10.405], [6.676, 9.743, 7.85], [6.801, 7.912, 6.107], [5.627, 1.62, 7.527], [6.175, 0.134, 5.451], [2.588, 5.215, 13.292], [0.434, 5.36, 6.85], [0.163, 8.031, 6.157], [10.225, 8.524, 9.347], [0.498, 9.454, 10.446], [6.415, 7.577, 10.867], [4.707, 9.508, 11.716], [0.928, 6.899, 7.063], [2.892, 5.455, 8.641], [7.207, 5.324, 6.125], [5.164, 2.245, 10.363], [0.259, 7.148, 14.187], [1.537, 3.748, 10.061], [0.703, 5.676, 14.929], [10.371, 1.865, 16.658], [1.609, 0.143, 20.822], [10.353, 8.248, 22.832], [6.926, 6.482, 19.199], [7.101, 7.705, 17.459], [3.356, 1.56, 21.305], [1.58, 6.163, 17.374], [10.434, 0.665, 18.744], [6.858, 0.19, 22.777], [1.286, 3.115, 17.572], [10.354, 6.808, 21.308], [3.774, 8.91, 15.725], [6.66, 9.252, 18.736], [8.656, 4.922, 18.806], [5.105, 7.923, 21.018], [3.628, 9.232, 18.507], [1.88, 10.392, 18.577], [7.05, 3.581, 15.474], [5.106, 9.396, 22.407], [8.617, 5.394, 20.822], [3.356, 0.19, 22.778], [8.602, 7.92, 21.02], [3.309, 2.695, 17.223], [3.346, 1.277, 19.148], [8.867, 3.465, 17.275], [6.852, 8.249, 22.835], [5.105, 2.674, 21.015], [6.857, 5.439, 22.777], [5.106, 4.146, 22.406], [1.427, 4.757, 18.844], [8.593, 6.11, 17.02], [10.358, 5.439, 22.782], [3.356, 5.441, 22.78], [3.356, 8.25, 22.833], [8.617, 0.143, 20.822], [1.608, 5.393, 20.823], [10.358, 0.188, 22.78], [10.398, 7.353, 17.27], [10.246, 3.919, 19.433], [8.606, 2.671, 21.02], [3.345, 3.993, 18.834], [9.016, 8.702, 17.875], [3.516, 6.587, 19.125], [1.605, 7.921, 21.022], [9.805, 7.805, 15.326], [3.277, 7.509, 17.228], [3.354, 6.81, 21.307], [6.853, 6.81, 21.308], [1.606, 9.396, 22.408], [5.295, 6.703, 17.184], [6.83, 3.957, 18.817], [10.102, 2.964, 15.034], [5.11, 0.147, 20.822], [10.358, 2.999, 22.829], [8.606, 9.394, 22.407], [6.854, 3.0, 22.831], [1.608, 2.671, 21.018], [1.608, 4.145, 22.407], [8.446, 10.456, 18.68], [3.358, 2.999, 22.832], [5.122, 1.291, 17.11], [5.107, 5.224, 18.69], [6.855, 1.561, 21.306], [10.254, 6.495, 19.147], [8.392, 1.01, 16.986], [8.609, 4.145, 22.407], [5.114, 0.074, 18.726], [6.272, 1.186, 14.208], [6.82, 2.633, 17.266], [10.357, 1.558, 21.306], [5.107, 5.396, 20.821], [5.05, 3.882, 17.055], [1.408, 8.772, 17.302], [6.915, 9.044, 16.042], [5.026, 5.123, 15.537], [1.499, 8.167, 14.021], [8.896, 4.435, 15.418], [2.163, 0.862, 16.827], [0.174, 0.368, 15.232], [3.36, 7.645, 14.182], [5.6, 9.905, 14.836], [6.464, 3.022, 13.674], [6.872, 1.305, 19.154], [2.035, 9.94, 15.144], [0.01, 1.651, 13.812], [8.874, 9.603, 15.534], [2.651, 0.376, 11.178], [3.323, 6.246, 15.5]]}, "structure_after_r2SCAN": {"cell_angstrom": [10.5, 10.5, 28.0], "elements": "O O O O O Si Si O Si Si Si Si O O O O O O Si O O O Si O Si Si O Si Si O O O O O O Si O O O O Si O O O O Si Si Si O O O Si Si Si O O O O O O O Si O O O Si O O Si Si O O Hf O O O Hf Hf O O O O Hf O O Hf O O Hf O Hf O O O Hf O O O O O Hf Hf O O O O O O O Hf O O O O O O O Hf Hf Hf Hf O O O O O Hf O O Hf Hf O O Hf Hf O O Hf Hf O Hf Hf O O O O Li O Sc O O Li Sc Sc O Sc Li Li O O", "tags": "0001110111010010110000111011001110100011000101001010110000100111100011111221121121211121112222111222211222222112111211222111222222121121121112211111111111111111", "positions_angstrom": [[0.65, 7.372, 8.618], [7.923, 1.244, 8.847], [8.606, 9.774, 5.834], [10.433, 4.222, 11.926], [3.554, 0.232, 13.698], [7.718, 6.93, 10.047], [7.054, 9.508, 6.277], [4.486, 7.015, 12.5], [8.009, 2.831, 9.201], [5.586, 8.191, 12.083], [3.577, 5.791, 7.209], [3.96, 0.352, 12.149], [9.646, 9.429, 8.142], [1.666, 3.479, 5.282], [8.95, 7.965, 10.102], [0.365, 2.667, 7.38], [9.996, 6.659, 12.779], [3.902, 4.994, 10.982], [6.63, 6.561, 7.012], [2.725, 1.775, 6.904], [2.504, 6.864, 6.61], [7.392, 6.573, 8.457], [0.255, 3.19, 10.745], [0.467, 1.607, 11.159], [4.149, 5.406, 12.521], [6.426, 0.661, 8.584], [5.471, 0.736, 9.836], [9.234, 5.316, 12.218], [10.016, 9.482, 6.574], [9.395, 3.806, 5.51], [9.382, 3.15, 9.925], [8.318, 5.654, 10.891], [4.719, 1.855, 11.858], [0.58, 0.2, 6.391], [2.861, 3.699, 15.405], [1.262, 1.297, 7.394], [8.175, 3.65, 7.822], [7.003, 2.709, 5.583], [6.648, 3.067, 10.16], [4.055, 3.02, 9.472], [0.353, 3.848, 6.234], [1.536, 0.612, 8.822], [5.041, 6.431, 7.301], [5.262, 4.569, 13.318], [3.737, 4.37, 6.463], [2.42, 5.122, 14.803], [5.783, 1.675, 5.892], [3.136, 2.977, 5.898], [8.317, 4.588, 13.324], [4.432, 2.27, 5.165], [6.342, 8.631, 13.4], [7.929, 3.869, 6.236], [3.091, 4.309, 9.786], [1.29, 0.376, 10.405], [6.676, 9.743, 7.85], [6.801, 7.912, 6.107], [5.627, 1.62, 7.527], [6.175, 0.134, 5.451], [2.686, 5.181, 13.186], [0.434, 5.36, 6.85], [0.163, 8.031, 6.157], [10.236, 8.53, 9.347], [0.522, 9.448, 10.442], [6.448, 7.581, 10.818], [4.742, 9.518, 11.637], [0.928, 6.899, 7.063], [2.892, 5.455, 8.641], [7.207, 5.324, 6.125], [5.192, 2.262, 10.344], [0.386, 7.16, 14.068], [1.608, 3.708, 10.038], [0.821, 5.687, 14.817], [10.522, 1.878, 16.548], [1.785, 0.138, 20.683], [10.529, 8.244, 22.693], [7.1, 6.476, 19.06], [7.261, 7.708, 17.325], [3.532, 1.555, 21.166], [1.739, 6.176, 17.237], [10.598, 0.677, 18.619], [7.033, 0.185, 22.638], [1.449, 3.116, 17.46], [10.53, 6.804, 21.169], [3.915, 8.911, 15.624], [6.83, 9.248, 18.606], [8.822, 4.924, 18.674], [5.28, 7.918, 20.879], [3.792, 9.232, 18.373], [2.051, 10.398, 18.444], [7.205, 3.628, 15.388], [5.281, 9.391, 22.268], [8.792, 5.39, 20.684], [3.531, 0.186, 22.639], [8.778, 7.916, 20.882], [3.464, 2.692, 17.105], [3.525, 1.276, 19.006], [9.04, 3.457, 17.158], [7.027, 8.244, 22.696], [5.281, 2.669, 20.876], [7.033, 5.434, 22.638], [5.281, 4.141, 22.266], [1.596, 4.768, 18.71], [8.76, 6.116, 16.88], [10.534, 5.435, 22.643], [3.531, 5.436, 22.641], [3.532, 8.246, 22.694], [8.792, 0.138, 20.684], [1.784, 5.388, 20.684], [10.533, 0.184, 22.641], [10.554, 7.368, 17.13], [10.416, 3.933, 19.308], [8.782, 2.667, 20.881], [3.509, 3.993, 18.709], [9.183, 8.711, 17.746], [3.676, 6.578, 18.997], [1.781, 7.916, 20.882], [9.932, 7.827, 15.196], [3.435, 7.508, 17.111], [3.53, 6.806, 21.168], [7.029, 6.805, 21.169], [1.782, 9.391, 22.268], [5.453, 6.692, 17.057], [6.994, 3.953, 18.68], [10.238, 2.957, 14.913], [5.286, 0.142, 20.683], [10.533, 2.994, 22.69], [8.782, 9.39, 22.268], [7.03, 2.995, 22.692], [1.784, 2.667, 20.879], [1.784, 4.14, 22.268], [8.614, 10.461, 18.545], [3.534, 2.994, 22.693], [5.302, 1.251, 16.956], [5.275, 5.212, 18.556], [7.03, 1.557, 21.168], [10.418, 6.5, 19.003], [8.548, 1.005, 16.85], [8.785, 4.14, 22.268], [5.285, 0.061, 18.594], [6.437, 1.239, 14.107], [6.978, 2.622, 17.134], [10.533, 1.553, 21.166], [5.282, 5.391, 20.682], [5.202, 3.861, 16.933], [1.563, 8.79, 17.163], [7.047, 9.058, 15.932], [5.171, 5.141, 15.434], [1.636, 8.165, 13.904], [9.061, 4.455, 15.319], [2.327, 0.864, 16.706], [0.309, 0.363, 15.142], [3.496, 7.673, 14.093], [5.717, 9.975, 14.772], [6.614, 3.076, 13.598], [7.033, 1.306, 19.012], [2.157, 9.928, 15.073], [0.111, 1.616, 13.723], [8.997, 9.64, 15.415], [2.673, 0.367, 11.173], [3.463, 6.246, 15.37]]}, "run_times": ["melt and quench of 2 cells with the learned potential PET-MAD, 64 runs (160 atoms): 2,253 to 5,041 s each on 4 vCPUs (AMD EPYC, Intel Xeon).", "r²SCAN relaxation, 128 runs (160 atoms): 98 to 742 s each on 16 vCPUs (AMD EPYC, Intel Xeon).", "HSE06 single point, 4 runs (160 atoms): 437 to 565 s each on 16 vCPUs (AMD EPYC)."]}